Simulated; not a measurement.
{"formula": "Ba3SrZn2W2O12", "space_group": "R3m", "property": "infrared spectrum", "method": {"name": "r²SCAN, from the harmonic vibrations at Γ and the Born charges", "program": "dft", "known_error": "In our tests of r²SCAN on 200 measured infrared and Raman lines of 41 crystals, half of the frequencies were within 1.6% and nine in ten within 7%, soft ones worst, but no intensity was compared with a measurement."}, "notes": ["By symmetry, the optical modes are 15A1 + 19E, seen in both Raman and infrared spectra; and 4A2, seen in neither.", "Only a few kinds of bond are examined in naming a mode's motion, so it may also stretch others.", "The lines are at their harmonic, transverse frequencies. Stability away from Γ wasn't calculated. Intensities are areas, averaged over directions and for a mole of the formula as it's written. A relative one has the largest as 100, and is null where symmetry forbids the line. Brackets give the direction of the field that is absorbed. Only the main shares of the kinetic energy are given.", "The values leave out spin–orbit coupling.", "The remaining notes are on the crystal's structure and ground state.", "In a wide-gap oxide of Ti, V, Nb, Ta, Mo or W, the gap in r²SCAN is typically 0 to 15% below the measured edge of absorption, by our tests."], "caution": "Some of these results are doubtful; see the notes after them.", "structure": {"cell": {"a": 5.716, "c": 27.984}, "sites": [["Ba", "3a", 0, 0, 0], ["Ba", "3a", 0, 0, 0.2499], ["Ba", "3a", 0, 0, 0.4997], ["Sr", "3a", 0, 0, 0.7498], ["Zn", "3a", 0, 0, 0.1246], ["Zn", "3a", 0, 0, 0.6251], ["W", "3a", 0, 0, 0.3756], ["W", "3a", 0, 0, 0.8739], ["O", "9b", 0.1576, 0.8424, 0.8339], ["O", "9b", 0.1599, 0.8401, 0.3362], ["O", "9b", 0.1745, 0.8255, 0.0816], ["O", "9b", 0.1748, 0.8252, 0.5806]], "relaxed_in": "r²SCAN", "starting_structure": "a calculated one from the Materials Project"}, "values": {"infrared_active_lines": 34, "strongest_line_cm-1": 295, "its_intensity_km_per_mol": 4534, "total_intensity_km_per_mol": 20866, "highest_polar_longitudinal_frequency_cm-1": 828, "lines": [{"frequency_cm-1": 32, "symmetry": "A2", "relative_intensity": null, "raman_active": false, "kinetic_energy": "O 100%"}, {"frequency_cm-1": 70, "symmetry": "E (⊥ c)", "relative_intensity": 0, "raman_active": true, "kinetic_energy": "Ba 34%, W 34%, O 19%"}, {"frequency_cm-1": 76, "symmetry": "E (⊥ c)", "relative_intensity": 5, "raman_active": true, "kinetic_energy": "O 60%, Sr 36%"}, {"frequency_cm-1": 86, "symmetry": "A1 (∥ c)", "relative_intensity": 3, "raman_active": true, "kinetic_energy": "Sr 53%, Ba 31%"}, {"frequency_cm-1": 90, "symmetry": "E (⊥ c)", "relative_intensity": 4, "raman_active": true, "kinetic_energy": "O 38%, Sr 30%, Ba 23%"}, {"frequency_cm-1": 107, "symmetry": "A1 (∥ c)", "relative_intensity": 2, "raman_active": true, "kinetic_energy": "Ba 61%, Sr 18%, Zn 17%"}, {"frequency_cm-1": 110, "symmetry": "E (⊥ c)", "relative_intensity": 11, "raman_active": true, "kinetic_energy": "Ba 63%"}, {"frequency_cm-1": 115, "symmetry": "A1 (∥ c)", "relative_intensity": 5, "raman_active": true, "kinetic_energy": "Ba 75%"}, {"frequency_cm-1": 129, "symmetry": "E (⊥ c)", "relative_intensity": 7, "raman_active": true, "kinetic_energy": "Ba 74%"}, {"frequency_cm-1": 132, "symmetry": "A1 (∥ c)", "relative_intensity": 7, "raman_active": true, "kinetic_energy": "Ba 68%, W 17%"}, {"frequency_cm-1": 138, "symmetry": "E (⊥ c)", "relative_intensity": 3, "raman_active": true, "kinetic_energy": "Ba 49%, O 25%, W 22%"}, {"frequency_cm-1": 155, "symmetry": "E (⊥ c)", "relative_intensity": 30, "raman_active": true, "kinetic_energy": "Zn 68%, O 20%"}, {"frequency_cm-1": 159, "symmetry": "A1 (∥ c)", "relative_intensity": 30, "raman_active": true, "kinetic_energy": "Zn 67%, O 18%"}, {"frequency_cm-1": 166, "symmetry": "E (⊥ c)", "relative_intensity": 44, "raman_active": true, "kinetic_energy": "Zn 58%, O 31%"}, {"frequency_cm-1": 169, "symmetry": "A1 (∥ c)", "relative_intensity": 6, "raman_active": true, "kinetic_energy": "W 58%, O 18%"}, {"frequency_cm-1": 170, "symmetry": "A2", "relative_intensity": null, "raman_active": false, "kinetic_energy": "O 100%"}, {"frequency_cm-1": 191, "symmetry": "E (⊥ c)", "relative_intensity": 0, "raman_active": true, "kinetic_energy": "O 63%, Zn 34%"}, {"frequency_cm-1": 200, "symmetry": "A1 (∥ c)", "relative_intensity": 0, "raman_active": true, "kinetic_energy": "Zn 76%, Ba 16%"}, {"frequency_cm-1": 226, "symmetry": "A2", "relative_intensity": null, "raman_active": false, "kinetic_energy": "O 100%"}, {"frequency_cm-1": 250, "symmetry": "E (⊥ c)", "relative_intensity": 0, "raman_active": true, "kinetic_energy": "O 100%"}, {"frequency_cm-1": 253, "symmetry": "A2", "relative_intensity": null, "raman_active": false, "kinetic_energy": "O 100%"}, {"frequency_cm-1": 279, "symmetry": "E (⊥ c)", "relative_intensity": 0, "raman_active": true, "kinetic_energy": "O 79%, W 20%"}, {"frequency_cm-1": 295, "symmetry": "E (⊥ c)", "relative_intensity": 100, "raman_active": true, "kinetic_energy": "O 51%, W 42%"}, {"frequency_cm-1": 295, "symmetry": "A1 (∥ c)", "relative_intensity": 51, "raman_active": true, "kinetic_energy": "O 51%, W 42%"}, {"frequency_cm-1": 333, "symmetry": "E (⊥ c)", "relative_intensity": 3, "raman_active": true, "kinetic_energy": "O 81%, W 17%"}, {"frequency_cm-1": 411, "symmetry": "E (⊥ c)", "relative_intensity": 0, "raman_active": true, "kinetic_energy": "O 100%"}, {"frequency_cm-1": 427, "symmetry": "A1 (∥ c)", "relative_intensity": 0, "raman_active": true, "kinetic_energy": "O 92%"}, {"frequency_cm-1": 432, "symmetry": "E (⊥ c)", "relative_intensity": 0, "raman_active": true, "kinetic_energy": "O 100%"}, {"frequency_cm-1": 432, "symmetry": "A1 (∥ c)", "relative_intensity": 0, "raman_active": true, "kinetic_energy": "O 98%"}, {"frequency_cm-1": 462, "symmetry": "A1 (∥ c)", "relative_intensity": 0, "raman_active": true, "kinetic_energy": "O 97%"}, {"frequency_cm-1": 496, "symmetry": "E (⊥ c)", "relative_intensity": 0, "raman_active": true, "kinetic_energy": "O 97%", "motion": "stretches W–O"}, {"frequency_cm-1": 549, "symmetry": "E (⊥ c)", "relative_intensity": 0, "raman_active": true, "kinetic_energy": "O 100%", "motion": "stretches W–O"}, {"frequency_cm-1": 583, "symmetry": "E (⊥ c)", "relative_intensity": 82, "raman_active": true, "kinetic_energy": "O 97%", "motion": "stretches W–O"}, {"frequency_cm-1": 587, "symmetry": "A1 (∥ c)", "relative_intensity": 49, "raman_active": true, "kinetic_energy": "O 97%", "motion": "stretches W–O"}, {"frequency_cm-1": 617, "symmetry": "E (⊥ c)", "relative_intensity": 15, "raman_active": true, "kinetic_energy": "O 99%", "motion": "stretches W–O"}, {"frequency_cm-1": 747, "symmetry": "A1 (∥ c)", "relative_intensity": 0, "raman_active": true, "kinetic_energy": "O 93%", "motion": "stretches W–O"}, {"frequency_cm-1": 808, "symmetry": "A1 (∥ c)", "relative_intensity": 0, "raman_active": true, "kinetic_energy": "O 99%", "motion": "stretches W–O"}, {"frequency_cm-1": 828, "symmetry": "A1 (∥ c)", "relative_intensity": 0, "raman_active": true, "kinetic_energy": "O 100%", "motion": "stretches W–O"}]}, "ground_state": {"method": "r²SCAN", "program": "dft", "energy_above_hull_meV_per_atom": 6, "magnetic_order": "none"}, "notes_on_the_results": {"notes": ["The second strongest line, at 583 cm⁻¹, is 82% as strong as the strongest, so a small error could make them change places.", "The Born charges, as means over directions and each element's atoms, are 2.80 for Ba, 2.61 for Sr, 3.17 for Zn, 7.10 for W and −2.63 for O. A line's dipole needn't follow from the mean Born charges, since their principal values run from −4.16 to −1.73 for O."]}, "run_times": {"this_property": ["r²SCAN DFPT Γ-point phonons, permittivity and Born charges with their ground state (20 atoms, 32 k-points, further k-points of its own for the field's response): 41 s on 16 vCPUs (AMD EPYC)."]}}